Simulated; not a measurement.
{"formula": "Ag6SiO4(SeO4)", "space_group": "I4_1/amd", "property": "lattice thermal conductivity", "of": {"temperature_K": 300}, "method": {"name": "the phonons' Boltzmann equation with three-phonon, four-phonon and isotope scattering but none by electrons, and wave-like tunnelling between branches, on forces from r²SCAN", "program": "The DFT code, phono3py 4.13 and FourPhonon 1.3, with our own scripts for the force constants", "known_error": "In our test of r²SCAN near 300 K on 7 crystals with such strongly damped phonons, it was typically a factor of 1.4 from the measured value, and mostly too low. None of those was a metal or a magnet, or held hydrogen."}, "notes": ["The crystal is taken as perfectly ordered, and any mixing of its elements on one kind of site, as in a solid solution, would usually lower the conductivity, and greatly if their masses differ widely.", "The conductivity is a mean over directions, for the perfect lattice as it is at 0 K, whether or not that survives to this temperature.", "The force constants were fitted to the forces in 46 randomly displaced supercells, without the long-range forces of Born charges, which need a gap.", "In r²SCAN the crystal has no gap, or one of under 0.1 eV. Heat that electrons carry, which is most of a good metal's, is left out, and so is their scattering of phonons. In our test, InAs, InSb and black phosphorus, whose calculated gaps are under 0.1 eV, came within 13% of their measured conductivities. Cu, TiC and θ-TaN came within 15% of the lattice's part in published calculations that have that scattering, but W was 4 times as high. Al was about 2 to 3.5 times as high as published even without it. TiN, HfN, TaC and NbC, which were checked for their high values, were 4 to 9 times as high as published lattice parts.", "The strongest bonds set the cubic forces' share, which says little of a loosely held atom.", "The carriers' medians are weighted by the heat that each mode carries, and that of the free path needn't be the product of the other two. These medians follow whichever modes still carry the heat, so more scattering can raise them.", "Branches are counted from the lowest at each wavevector.", "The phonons' mesh has 150 wavevectors, and a listed mode's share of the heat is that of all its equivalent wavevectors together. The modes nearest Γ also stand for the longer waves that the mesh misses, so their shares, and those of the lowest frequencies, depend on the mesh. The four-phonon rates are sampled at random, so the lifetime and share of a mode that is scattered mostly that way can be far off.", "Tunnelling between branches is in the conductivity, and is left out of the shares of the heat and of the medians.", "The grains' walls are taken to scatter every phonon. The values by axis within one grain have the bulk crystal's tunnelling.", "An element's sites are numbered in the order in which the structure lists them.", "The heat capacity and the diffusivity too are the vibrations' alone.", "The supercells' electrons are smeared by 0.2 eV, which weakens any anomaly that comes from the Fermi surface.", "Wavevectors q are in the reciprocal axes of the conventional cell.", "The remaining notes are on the crystal's structure and ground state.", "r²SCAN puts Cu's and Ag's filled d levels too high, so such a compound's gap is typically 0.8 to 1.5 eV too narrow, and can close."], "caution": "Some of these results are doubtful; see the notes after them.", "structure": {"origin_choice": 2, "cell": {"a": 7.024, "c": 18.122}, "sites": [["Ag", "8e", 0, 0.25, 0.111], ["Ag", "16f", 0.2022, 0, 0], ["Si", "4a", 0, 0.75, 0.125], ["Se", "4b", 0, 0.25, 0.375], ["O", "16h", 0, 0.057, 0.4268], ["O", "16h", 0, 0.0577, 0.8231]], "relaxed_in": "r²SCAN", "starting_structure": "a guess, made by putting other elements into another crystal's structure, and relaxing or resizing it with learned potentials"}, "values": {"conductivity_W_per_m_K": 1.2, "conductivity_by_axis_W_per_m_K": {"a": 1.1, "b": 1.1, "c": 1.2}, "isotopically_pure_conductivity_W_per_m_K": 1.2, "conductivity_in_100_nm_grains_W_per_m_K": 1.1, "conductivity_by_axis_within_one_100_nm_grain_W_per_m_K": {"a": 1.0, "b": 1.0, "c": 1.1}, "frequency_below_which_heat_is_carried_in_100_nm_grains_cm-1": {"50%": 41, "90%": 275}, "percent_of_heat_by_the_lowest_three_branches_in_100_nm_grains": 59, "lattice_thermal_diffusivity_mm2_per_s": 0.49, "isochoric_heat_capacity_MJ_per_m3_K": 2.37, "heat_carriers": {"median_free_path_nm": 11, "median_speed_km_per_s": 1.7, "median_lifetime_ps": 5.4, "percent_of_heat_capacity_that_carries_half_the_heat": 0.76}, "frequency_below_which_heat_is_carried_cm-1": {"50%": 37, "90%": 261}, "percent_of_heat_by_frequency_cm-1": {"0 to 50": 66, "50 to 100": 13, "100 to 150": 6, "150 to 200": 3, "200 to 250": 1, "250 to 300": 5, "300 to 350": 3, "over 350": 3}, "percent_of_heat_by_branch": {"1": 26, "2": 21, "3": 16, "4": 4, "5": 1, "6": 2, "7 to 96": 30}, "modes_that_carry_the_most_heat": [{"branch": 1, "at": "q = (1/5, 0, 1/3)", "equivalent_wavevectors": 8, "frequency_cm-1": 19, "speed_km_per_s": 1.8, "lifetime_ps": 17, "percent_of_heat": 5.7}, {"branch": 1, "at": "q = (1/5, 0, 0)", "equivalent_wavevectors": 4, "frequency_cm-1": 19, "speed_km_per_s": 1.9, "lifetime_ps": 22, "percent_of_heat": 5.7}, {"branch": 2, "at": "q = (1/5, 0, 1/3)", "equivalent_wavevectors": 8, "frequency_cm-1": 23, "speed_km_per_s": 1.9, "lifetime_ps": 13, "percent_of_heat": 5.3}, {"branch": 3, "at": "q = (1/5, 0, 0)", "equivalent_wavevectors": 4, "frequency_cm-1": 36, "speed_km_per_s": 3.5, "lifetime_ps": 6.1, "percent_of_heat": 5.2}, {"branch": 3, "at": "q = (1/5, 0, 1/3)", "equivalent_wavevectors": 8, "frequency_cm-1": 45, "speed_km_per_s": 3.3, "lifetime_ps": 4.3, "percent_of_heat": 5.2}, {"branch": 3, "at": "q = (0, 0, 1/3)", "equivalent_wavevectors": 2, "frequency_cm-1": 25, "speed_km_per_s": 4.0, "lifetime_ps": 15, "percent_of_heat": 4.4}, {"branch": 2, "at": "q = (1/5, 0, 0)", "equivalent_wavevectors": 4, "frequency_cm-1": 20, "speed_km_per_s": 2.1, "lifetime_ps": 9.3, "percent_of_heat": 2.8}, {"branch": 2, "at": "q = (1/5, 1/5, 1/3)", "equivalent_wavevectors": 8, "frequency_cm-1": 27, "speed_km_per_s": 1.9, "lifetime_ps": 8.4, "percent_of_heat": 2.8}], "heat_capacity_weighted_anharmonic_linewidth_percent_of_frequency": 5.4, "cubic_forces_at_classical_thermal_displacements_percent_of_harmonic": 18, "four_phonon_percent_of_heat_carrying_phonons_scattering": 19, "tunnelling_percent_of_conductivity": 34}, "ground_state": {"method": "r²SCAN", "program": "dft", "energy_above_hull_meV_per_atom": 0, "magnetic_order": "none"}, "notes_on_the_results": {"notes": ["The conductivity would be 19% higher without four-phonon scattering, and 1% higher in the relaxation-time approximation.", "Our own correction for the longest sound waves, which phono3py's mesh samples poorly, gives 11% of the conductivity.", "Tunnelling isn't calculated again for the mean values without four-phonon scattering, with one isotope of each element and in grains, but is held at 0.39 W/(m K).", "By the fitted force constants, the lowest optical mode at Γ is 42 cm⁻¹, moving the atoms mostly perpendicular to c, with 89% of its kinetic energy on Ag (89% on Ag2) and 11% on O; and the lowest mode of the waves that double the cell, at the zone-boundary point q = (0, 0, 1), is 34 cm⁻¹, moving the atoms mostly perpendicular to c, with 74% of its kinetic energy on Ag (46% on Ag2 and 28% on Ag1) and 17% on O. Under 40 cm⁻¹ the fit can be off by tens of cm⁻¹, and can hide a weak instability.", "At 300 K its phonons are strongly damped. Heat then also shifts their frequencies, which is left out, and can change the value by a third or more.", "A separate calculation of its harmonic spectrum, by frozen waves, found no imaginary mode at its own wavevectors."]}, "run_times": {"this_property": ["Drawing of randomly displaced supercells: 3 s on 4 vCPUs (Intel Xeon).", "r²SCAN single point, 50 runs: from 72 s (96 atoms, 18 k-points) to 6.3 min (160 atoms, 12 k-points) on 16 vCPUs, summing to 2.2 h.", "phono3py and FourPhonon, phonon Boltzmann transport with three-phonon scattering and randomly sampled four-phonon processes, after a fit of force constants to given forces (32 atoms, 150 three-phonon q-points): 4.3 min on 16 vCPUs (AMD EPYC).", "Together these used 36 vCPU-hours."]}}